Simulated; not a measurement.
{"formula": "V5Mn4Fe", "space_group": "P4/mmm", "property": "plasma frequency and Fermi velocity", "method": {"name": "r²SCAN", "program": "The DFT code and BoltzTraP2 26.3.1", "known_error": "In our tests on 28 metals, its plasma frequencies missed the measured ones by 13% in the median and were mostly too high, most of all in the magnets Fe and FeSn, at 1.7 and 2.6 times the measured."}, "notes": ["BoltzTraP2 interpolated the bands from 387 irreducible k-points. The sums over the Fermi surface are at 300 K, without spin–orbit coupling. The plasma frequency is Drude's, unscreened. All electrons are taken to have one mean free path λ, which isn't calculated. Correlations that make electrons heavier are left out.", "These are the figures of the magnetic order that is given, and can change much with that order.", "The remaining notes are on the crystal's structure and ground state.", "r²SCAN puts the magnetic metals Cr, Fe and Co too low in energy beside many of their compounds, so one that has been made can seem unstable, most of all where that element is among its competing phases.", "r²SCAN can give a metal moments that are too large, or that the real one lacks, and can choose the wrong order.", "r²SCAN's large moments on V made several metals' volumes over 5% too large in our tests."], "values": {"plasma_frequency_eV": 4.14, "rms_fermi_velocity_1e5_m_per_s": 3.65, "resistivity_times_mean_free_path_1e-16_ohm_m2": 12.4, "lowest_plasma_frequency_eV": 4.09, "highest_plasma_frequency_eV": 4.24, "resistivity_times_mean_free_path_along_best_axis_1e-16_ohm_m2": 12.3, "resistivity_times_mean_free_path_along_worst_axis_1e-16_ohm_m2": 12.7, "spin_polarisation_of_current_percent": 63}, "structure": {"cell": {"a": 2.973, "c": 14.997}, "sites": [["V", "1a", 0, 0, 0], ["V", "2g", 0, 0, 0.2003], ["V", "2g", 0, 0, 0.4017], ["Mn", "2h", 0.5, 0.5, 0.0998], ["Mn", "2h", 0.5, 0.5, 0.2993], ["Fe", "1d", 0.5, 0.5, 0.5]], "relaxed_in": "r²SCAN", "starting_structure": "a calculated one from the Open Quantum Materials Database"}, "ground_state": {"method": "r²SCAN", "program": "dft", "energy_above_hull_meV_per_atom": 6, "magnetic_order": "ferrimagnetic"}, "notes_on_the_results": {"notes": ["The plasma frequency is 4.09 eV in the ab plane and 4.24 along c, with a root mean square of 4.14.", "The resistivity times λ is 12.3 × 10⁻¹⁶ Ω m² in the ab plane and 12.7 along c, with a harmonic mean of 12.4.", "The mean plasma frequency is 3.73 eV for the majority spin and 1.78 eV for the minority spin, which add in squares. In these sums the two spins have 0.32 and 0.33 states per eV and atom, with root-mean-square velocities of 4.70 and 2.20 × 10⁵ m/s. With one relaxation time, the current's spin polarisation is 63%, in favour of the majority spin."]}, "run_times": {"this_property": ["r²SCAN single point with band energies, 5 runs (10 atoms, 676 k-points, spin-polarised): from 17 s (bands at 70 k-points) to 27 s (bands at 387 k-points) on 16 vCPUs (AMD EPYC), summing to 1.9 min.", "BoltzTraP2, band interpolation and Boltzmann transport, 3 runs (10 atoms, 21 bands): from 9 s (70 irreducible k-points) to 12 s (387 irreducible k-points) on 4 vCPUs (AMD EPYC), summing to 32 s.", "Together these used 33 vCPU-minutes."]}}